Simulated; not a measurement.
{"formula": "MoTe2", "space_group": "P6_3/mmc", "property": "lattice thermal conductivity", "of": {"temperature_K": 300}, "method": {"name": "the phonons' Boltzmann equation with three-phonon, four-phonon and isotope scattering, and wave-like tunnelling between branches, on forces from r²SCAN+rVV10", "program": "The DFT code, phono3py 4.13 and FourPhonon 1.3, with our own scripts for the force constants", "known_error": "In our test of r²SCAN+rVV10 near 300 K on 14 crystals of layers or chains, and none of molecules, it was typically a factor of 1.4 from the measured value, and mostly too high."}, "notes": ["The conductivity is a mean over directions, for the perfect lattice as it is at 0 K, whether or not that survives to this temperature.", "The force constants were fitted to the forces in 92 randomly displaced supercells, with Born charges found by perturbation theory with r²SCAN.", "Across weak bonds the value is the least sure: in three layered crystals, other random supercells moved it by 11 to 24%, and the ratio of the best direction to the worst by up to 37%.", "The strongest bonds set the cubic forces' share, which says little of a loosely held atom.", "The carriers' medians are weighted by the heat that each mode carries, and that of the free path needn't be the product of the other two. These medians follow whichever modes still carry the heat, so more scattering can raise them.", "The carriers' speed along a direction is only its part that way, and the figures that name no direction are of the mean.", "Branches are counted from the lowest at each wavevector.", "The phonons' mesh has 2,205 wavevectors, and a listed mode's share of the heat is that of all its equivalent wavevectors together. The modes nearest Γ also stand for the longer waves that the mesh misses, so their shares, and those of the lowest frequencies, depend on the mesh.", "The grains' walls are taken to scatter every phonon.", "Wavevectors q are in the reciprocal axes of the conventional cell.", "The values leave out spin–orbit coupling.", "The remaining notes are on the crystal's structure and ground state.", "Without spin–orbit coupling, a narrow gap in r²SCAN+rVV10 of a compound of Sb, Te, Hg or Tl can be too wide as well as too narrow."], "values": {"conductivity_W_per_m_K": 18, "conductivity_by_axis_W_per_m_K": {"a": 26, "b": 26, "c": 2.4}, "isotopically_pure_conductivity_W_per_m_K": 19, "conductivity_in_100_nm_grains_W_per_m_K": 8.9, "lattice_thermal_diffusivity_mm2_per_s": 12, "isochoric_heat_capacity_MJ_per_m3_K": 1.53, "heat_carriers": {"median_free_path_nm": 100, "median_speed_km_per_s": 2.2, "median_lifetime_ps": 35, "percent_of_heat_capacity_that_carries_half_the_heat": 4.0}, "heat_carriers_along_the_best_direction": {"median_speed_km_per_s": 1.9, "median_lifetime_ps": 35, "percent_of_heat_capacity_that_carries_half_the_heat": 2.5}, "heat_carriers_along_the_worst_direction": {"median_speed_km_per_s": 0.99, "median_lifetime_ps": 93, "percent_of_heat_capacity_that_carries_half_the_heat": 0.26}, "frequency_below_which_heat_is_carried_cm-1": {"50%": 54, "90%": 91}, "percent_of_heat_by_frequency_cm-1": {"0 to 20": 7, "20 to 40": 24, "40 to 60": 28, "60 to 80": 23, "80 to 100": 13, "100 to 120": 3, "over 120": 4}, "percent_of_heat_by_branch": {"1": 17, "2": 17, "3": 20, "4": 13, "5": 18, "6": 12, "7 to 18": 4}, "modes_that_carry_the_most_heat": [{"branch": 3, "at": "q = (1/21, 0, 1/5)", "equivalent_wavevectors": 12, "frequency_cm-1": 22, "speed_km_per_s": 3.7, "lifetime_ps": 130, "percent_of_heat": 2.4}, {"branch": 3, "at": "q = (1/21, 0, 0)", "equivalent_wavevectors": 6, "frequency_cm-1": 21, "speed_km_per_s": 4.0, "lifetime_ps": 160, "percent_of_heat": 1.9}, {"branch": 5, "at": "q = (1/21, 1/21, 1/5)", "equivalent_wavevectors": 12, "frequency_cm-1": 37, "speed_km_per_s": 3.8, "lifetime_ps": 93, "percent_of_heat": 1.5}, {"branch": 5, "at": "q = (2/21, 1/21, 1/5)", "equivalent_wavevectors": 24, "frequency_cm-1": 54, "speed_km_per_s": 3.5, "lifetime_ps": 50, "percent_of_heat": 1.3}, {"branch": 2, "at": "q = (1/21, 0, 1/5)", "equivalent_wavevectors": 12, "frequency_cm-1": 14, "speed_km_per_s": 2.1, "lifetime_ps": 180, "percent_of_heat": 1.1}, {"branch": 5, "at": "q = (2/21, 1/21, 2/5)", "equivalent_wavevectors": 24, "frequency_cm-1": 55, "speed_km_per_s": 3.4, "lifetime_ps": 42, "percent_of_heat": 1.1}, {"branch": 2, "at": "q = (1/21, 0, 0)", "equivalent_wavevectors": 6, "frequency_cm-1": 12, "speed_km_per_s": 2.3, "lifetime_ps": 280, "percent_of_heat": 1.1}, {"branch": 5, "at": "q = (2/21, 0, 1/5)", "equivalent_wavevectors": 12, "frequency_cm-1": 42, "speed_km_per_s": 3.8, "lifetime_ps": 64, "percent_of_heat": 1.0}], "heat_capacity_weighted_anharmonic_linewidth_percent_of_frequency": 0.39, "cubic_forces_at_classical_thermal_displacements_percent_of_harmonic": 13, "four_phonon_percent_of_heat_carrying_phonons_scattering": 3, "tunnelling_percent_of_conductivity": 0}, "structure": {"cell": {"a": 3.542, "c": 14.18}, "sites": [["Mo", "2c", "1/3", "2/3", 0.25], ["Te", "4f", "1/3", "2/3", 0.6234]], "relaxed_in": "r²SCAN+rVV10", "starting_structure": "a measured one from the Crystallography Open Database"}, "measured": ["The measured thermal conductivity of the lattice is 2.5 ± 0.4 W/(m K), along c, at 300 K, by time-domain thermoreflectance, on a bulk crystal (Li et al., 2023).", "The measured thermal conductivity of the lattice is 19 ± 2.9 W/(m K), in the basal plane, at 300 K, by time-domain thermoreflectance, on a bulk crystal (Li et al., 2023).", "Defects scatter too, so a real sample's value tends to lie below a perfect crystal's."], "ground_state": {"method": "r²SCAN+rVV10", "program": "dft", "energy_above_hull_meV_per_atom": 0, "magnetic_order": "none"}, "notes_on_the_results": {"notes": ["The conductivity would be 4% higher without four-phonon scattering, and 15% lower in the relaxation-time approximation.", "Our own correction for the longest sound waves, which phono3py's mesh samples poorly, gives 4% of the conductivity.", "A separate calculation of its harmonic spectrum, by frozen waves, found no imaginary mode at its own wavevectors."]}, "run_times": {"this_property": ["Drawing of randomly displaced supercells: 1 s on 4 vCPUs (Intel Xeon).", "r²SCAN+rVV10 single point, 80 runs: from 20 s (24 atoms, 18 k-points) to 56 s (30 atoms, 20 k-points) on 16 vCPUs, summing to 52 min.", "r²SCAN+rVV10 single point, 16 runs (18 atoms): from 52 s to 98 s (both of those: 18 k-points) on 4 vCPUs, summing to 20 min.", "r²SCAN DFPT permittivity and Born charges with their ground state (6 atoms, 243 k-points, 400-point k-mesh for the field's response in a reduced basis): 2.0 min on 16 vCPUs (AMD EPYC).", "phono3py and FourPhonon, phonon Boltzmann transport with three-phonon scattering and randomly sampled four-phonon processes, after a fit of force constants to given forces (6 atoms, 2,205 three-phonon q-points): 5.2 min on 16 vCPUs (AMD EPYC).", "Together these used 17 vCPU-hours."]}}